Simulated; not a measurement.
{"formula": "Pd2ZrAl", "space_group": "Fm-3m", "property": "relaxed structure and ground state", "method": {"name": "revPBE+D3", "program": "dft", "in_general": "The crystal is relaxed with density functional theory in a plane-wave PAW code, using revPBE+D3, with spin. That is revPBE, a GGA functional, with the D3(BJ) correction for dispersion forces. DFT starts from a learned potential's guess (PET-MAD or PET-OMat) where that lies near the starting structure, and from the starting structure too where the guess goes far. A few collinear magnetic orders are tried wherever a moment survives, and the relaxation keeps the starting symmetry unless such an order lowers it. All this is at 0 K, for perfectly ordered crystals, without zero-point energy, spin–orbit coupling or a Hubbard U."}, "structure": {"cell": {"a": 6.347}, "sites": [["Pd", "8c", 0.25, 0.25, 0.25], ["Zr", "4a", 0, 0, 0], ["Al", "4b", 0.5, 0.5, 0.5]], "relaxed_in": "revPBE+D3", "starting_structure": "a calculated one from the Materials Project", "before_relaxation": {"space_group": "Fm-3m", "cell": {"a": 6.425}, "sites": [["Pd", "8c", 0.25, 0.25, 0.25], ["Zr", "4a", 0, 0, 0], ["Al", "4b", 0.5, 0.5, 0.5]]}}, "values": {"volume_Å3_per_atom": 15.98, "density_g_per_cm3": 8.6, "formation_energy_eV_per_atom": -0.808, "band_gap_eV": 0.0, "magnetic_order": "none"}, "notes_on_the_results": {"notes": ["Relaxed Pd₂ZrAl: space group Fm-3m, 4 atoms in the primitive cell, 15.98 Å³ per atom, 8.60 g/cm³", "Neighbours: Pd has 4 Al at 2.75 Å, 4 Zr at 2.75 Å and 6 Pd at 3.17 Å. Zr has 8 Pd at 2.75 Å and 6 Al at 3.17 Å. Al has 8 Pd at 2.75 Å and 6 Zr at 3.17 Å.", "Formation energy: −0.808 eV per atom, from fcc Pd (space group Fm-3m), hcp Zr (space group P6_3/mmc) and fcc Al (space group Fm-3m).", "Magnetism: no moments. No lower state came from starting with parallel or opposed spins.", "Band gap (revPBE+D3): none, so it is a metal. The density of states at the Fermi level, averaged over about 0.1 eV, is 0.68 per eV per atom."]}, "run_times": {"this_calculation": ["revPBE+D3 single point, 7 runs: from 2 s (4 atoms, 8×8×8 k-mesh, light settings) to 23 s (8 atoms, 256 k-points, spin-polarised, light settings) on 4 vCPUs, summing to 67 s.", "revPBE+D3 relaxation, 2 runs (4 atoms): 5 s (15×15×15 k-mesh, 4 steps) and 11 s (8×8×8 k-mesh, 5 steps) on 4 vCPUs.", "revPBE+D3 single point with band energies (4 atoms, 9×9×9 k-mesh, bands at 132 k-points): 15 s on 4 vCPUs (Intel Xeon).", "s-dftd3, D3 dispersion energies at several volumes (4 atoms): 2 s on 4 vCPUs (AMD EPYC).", "Together these used 6.7 vCPU-minutes."]}}